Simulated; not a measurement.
{"formula": "Eu2Sc2Ge2O", "space_group": "I4/mmm", "property": "Bader charges", "method": {"name": "r²SCAN, with Bader's analysis of the density", "program": "our DFT code", "known_error": "In our tests on over 100 crystals, our DFT code's and VASP's mean charges of an element differed by 0.01 e in the median, and by about 0.3 e at most, in perchlorates, where our DFT code's match a calculation with all the electrons."}, "notes": ["A Bader charge is not an oxidation state: in a salt it's usually smaller, and in an alloy it also counts how the atoms share the space.", "Our own script averages the atoms' charges, and gives any maximum of the density on a bond between two like atoms of a non-metal or metalloid to those atoms.", "Electrons between the atoms, as in an electride, count as an atom's unless the density has a maximum there.", "The remaining notes are on the crystal's structure and ground state.", "r²SCAN can make the volume of a compound of divalent Eu 5% too small. It also binds trivalent Eu too weakly, by about 0.6 eV for each Eu atom beyond its usual error, in our test against measurement.", "r²SCAN can choose the wrong magnetic order in a metal."], "caution": "The crystal's structure or ground state is in some doubt; see the notes after the results.", "structure": {"cell": {"a": 4.351, "c": 15.887}, "sites": [["Eu", "4e", 0, 0, 0.1712], ["Sc", "4c", 0, 0.5, 0], ["Ge", "4e", 0, 0, 0.3777], ["O", "2a", 0, 0, 0]], "relaxed_in": "r²SCAN", "starting_structure": "a guess, made by putting other elements into another crystal's structure, and relaxing or resizing it with learned potentials"}, "values": {"mean_charges_e": {"Eu": 1.27, "Sc": 1.58, "Ge": -2.11, "O": -1.49}, "mean_basin_volumes_Å3": {"Eu": 22.1, "Sc": 11.1, "Ge": 35.6, "O": 12.7}}, "ground_state": {"method": "r²SCAN", "program": "our DFT code", "energy_above_hull_meV_per_atom": 0, "magnetic_order": "ferromagnetic", "kind_of_order_is_decided_in_this_method": false}, "notes_on_the_results": {"notes": ["The remaining notes are on the crystal's structure and ground state.", "The magnetic order is undecided, since the lowest states are too close to rank with confidence.", "r²SCAN puts europium's filled 4f states too high, which often closes a gap, and then makes its magnetic order unreliable. In that functional the crystal's electrons nearly fill whole bands, so the real one may well be a semiconductor."]}, "run_times": {"this_property": ["Our DFT code, r²SCAN single point with Bader charges (7 atoms, 576 k-points, spin-polarised): 89 s on 4 vCPUs (Intel Xeon)."]}}